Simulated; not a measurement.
{"formula": "Cd", "space_group": "P6_3/mmc", "property": "sound speeds, the Debye temperature, and rough estimates of the thermal conductivity", "method": {"name": "Christoffel's equation for sound, starting from the crystal as relaxed in revPBE+D3", "program": "dft", "run_in": "revPBE+D3", "by_quantity": ["Debye temperature, longitudinal speed of sound, transverse speed of sound: revPBE+D3, from the elastic constants"], "in_general": "The elastic constants, from strained cells in the ground state's own method, give the speeds and the Debye temperature. Cahill's model gives the conductivity of a glass, and Slack's formula a rough one for the crystal, with no scattering calculated and the anharmonicity guessed from Poisson's ratio. In our test on 51 measured crystals, with r²SCAN's elastic constants, Slack's was typically off by a factor of 2.6, either way. The ground state's own program gives the stresses. Our own scripts fit the elastic constants to them, and apply the published formulas."}, "values": {"longitudinal_sound_speed_of_a_polycrystal_in_km/s": 3.15, "shear_sound_speed_of_a_polycrystal_in_km/s": 1.61, "Debye_mean_of_the_sound_speeds_in_km/s": 1.78, "highest_sound_speed_in_any_direction_in_km/s": 3.49, "lowest_sound_speed_in_any_direction_in_km/s": 1.48, "acoustic_impedance_of_a_polycrystal_in_MRayl": 28.2, "Debye_temperature_from_the_elastic_constants_in_K": 193, "least_lattice_thermal_conductivity_at_300_K_by_Cahill's_model_in_W/(m_K)": 0.45, "lattice_thermal_conductivity_at_300_K_by_Slack's_formula_in_W/(m_K)": null}, "structure": {"cell": {"a": 2.987, "c": 5.386}, "sites": [["Cd", "2c", "1/3", "2/3", 0.25]], "relaxed_in": "revPBE+D3", "starting_structure": "a measured one from the Crystallography Open Database"}, "notes_on_the_results": {"notes": ["Sound, from the elastic constants by the DFT code's revPBE+D3: in a polycrystal 3.15 km/s lengthwise and 1.61 in shear, from a bulk modulus of 57.8 GPa, a shear modulus of 23.3 GPa and a density of 8.97 g/cm³. Its acoustic impedance is 28.2 MRayl.", "The three waves' speeds in km/s are 3.49, 1.86 and 1.49 along a; 2.64, 1.49 and 1.49 along c. Over all directions they range from 1.48 to 3.49.", "Debye temperature: 193 K, from a mean speed of 1.78 km/s, which is over the single crystal's directions and weights the slowest waves most.", "Cahill's model gives 0.45 W/(m K) at 300 K for the conductivity that its lattice would have as a glass, which is roughly the least that it could have.", "In revPBE+D3 it is a metal, whose electrons carry and scatter heat, so Slack's estimate is left out."]}, "run_times": {"this_calculation": ["revPBE+D3 relaxation in a fixed cell for the elastic constants, 2 runs (2 atoms, 10,935 k-points, 1 step): 3 to 4 s each on 4 vCPUs (AMD EPYC).", "revPBE+D3 relaxation in a fixed cell for the elastic constants, 2 runs (2 atoms, 10,935 k-points): 13 s (3 steps) and 16 s (4 steps) on 16 vCPUs (AMD EPYC).", "Together these used 8.2 vCPU-minutes."]}}